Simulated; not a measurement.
{"formula": "ZrSb2", "space_group": "I4/mcm", "property": "Mössbauer parameters", "of": {"nucleus": "121Sb"}, "method": {"name": "r²SCAN", "program": "dft", "known_error": "In our tests its isomer shifts missed 16 measured ones by 0.5 mm/s on average, and its quadrupole couplings missed 83 measured ones of various elements, three of them Sb's, by 10% in the median."}, "notes": ["The parameters are for atoms at rest. Velocities are for the γ ray of 37.13 keV. The coupling is eQVzz, for the ground level's tabulated quadrupole moment Q of −543 mb (Stone, IAEA, INDC(NDS)-0833, 2021).", "The isomer shift is against InSb, from the density at the nucleus by a straight line that is fitted to the measured shifts of 16 sites. In our tests that line put InSb itself at +0.47 mm/s, and not at zero. How well it ranks similar crystals hasn't been tested.", "Spin–orbit coupling is left out, which can move the gradients at and beside Sb. In our tests it moved some heavy elements' by next to nothing, and Bi's in Bi₂Se₃ by over half.", "Where the asymmetry is near 1, the signs and Vzz's axis say little."], "values": {"sites": {"Sb": {"isomer_shift_mm_per_s": -0.02, "quadrupole_coupling_mm_per_s": 8.57, "Vzz_1e21_V_per_m2": -19.5, "asymmetry": 0.81, "Vzz_axis": "at right angles to c"}}}, "structure": {"cell": {"a": 6.834, "c": 6.28}, "sites": [["Zr", "4a", 0, 0, 0.25], ["Sb", "8h", 0.1472, 0.6472, 0]], "relaxed_in": "r²SCAN", "starting_structure": "a calculated one from the Alexandria database"}, "ground_state": {"method": "r²SCAN", "program": "dft", "energy_above_hull_meV_per_atom": 32, "magnetic_order": "none"}, "notes_on_the_results": {"notes": ["By Löwdin's projections, Sb's valence shell holds 1.63 s and 3.46 p electrons, of which the p orbital along the axis of Vzz holds 1.27 electrons, and the two across it 1.09 each on average. These counts move charge from anions to cations, so they compare only between sites with like neighbours, and to about 0.03 electron. In our tests an imbalance of under 0.2 electron followed the gradient poorly. In a few test crystals an s electron was worth about −19 mm/s of shift, and a p electron +1.", "The remaining notes are on the crystal's structure and ground state.", "The crystal lies 32 meV per atom above another structure of this formula, a measured one (COD 1540268) in space group Pnnm."]}, "run_times": {"this_property": ["r²SCAN single point with electric field gradients (6 atoms, 14×14×14 k-mesh): 5 s on 16 vCPUs (AMD EPYC).", "r²SCAN single point with electric field gradients (6 atoms, 11×11×11 k-mesh): 14 s on 4 vCPUs (AMD EPYC).", "r²SCAN single point (6 atoms, 576 k-points): 39 s on 4 vCPUs (Intel Xeon).", "Together these used 4.9 vCPU-minutes."]}}